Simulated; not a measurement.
{"series": "A molecule breaks one of a surface atom's bonds (the etchant: HCl; the proton's relay: none; the surface: α-cristobalite SiO₂(101) with 4.9 single silanols per nm²; the site: 1; the atom's end groups at first: F; the reacting element: Hf; the kind of bond: one to the solid; the earlier steps' gas: HF)", "what_changes": "the number of earlier steps on that atom", "about": "These values are gathered from the members' own records, and the series may have further members that aren't given here. A pair of members is compared in the methods that have both. The methods disagree on it if two put it in opposite orders, each by more than any stated margin, and it's otherwise too close to tell if one is within that margin. Signs are counted likewise. A percentage is null where the mean size is within the margin. Agreement between methods doesn't show that they're right.", "quantities": [{"quantity": "the barrier from the lowest earlier minimum on the surface to the saddle, in eV", "methods_and_checks": [{"for": ["0, (*O)₃HfF, bond to *O (a back bond)", "2, (*O)HfF₃, bond to *O (a back bond)"], "about": "Plane-wave PAW DFT on slabs in VASP 6.6.1, with no zero-point terms. A learned potential proposed the structures, r²SCAN+rVV10 converged them, and any other method is a single point on those. Where 17 saddles from the same search were set against experiments, mostly for small molecules on silicon and metals, r²SCAN+rVV10's energy from the gas was off by 0.38 eV on average (70% of their mean size), and too low in 16. Against seven measured activation energies of eliminations from silanes, halodisilanes and germanes in the gas, r²SCAN+rVV10 with zero-point terms was off by 0.18 eV on average (8%), and missed our mark on the changes between like reactions (0.28 eV off, or about 100% of their mean size). On those molecules ωB97M-V (7%) and CCSD(T) (5%) met our marks. The highest step of one atom's removal didn't predict the measured activation energies of eight whole etches of Si and SiO₂, and missed our mark. Three of those, all by halogens or their atoms, had a stage for which no path to a stable product was found, and the other five were off by 0.8 eV on average (about 80%). These checks, and any counts of repeated searches, are from calculations in our DFT code, another code. The quickest 26 of 28 steps that were searched afresh in both codes had the same sort of outcome, though in one a search found only a part of the path. Their r²SCAN+rVV10 barriers and other energies differed by a mean 0.018 eV (under 2%), and by at most 0.05 eV but for two reaction energies (0.13 and 0.28 eV), whose searches probably found different products. The other 2 weren't compared. RPBE has no dispersion term, so can put a state that dispersion binds, as it does a large adsorbed molecule, far too high. The methods' agreement is therefore also counted without it. A value “on a cluster” is a hybrid's on the slab, corrected to the named method on a cluster that is cut from it, and so isn't independent of that hybrid's."}, {"for": ["1, (*O)₂HfF₂, bond to *O (a back bond)"], "about": "Plane-wave PAW DFT on slabs in VASP 6.6.1, with no zero-point terms. A learned potential proposed the structures, r²SCAN+rVV10 converged them, and any other method is a single point on those. Where 17 saddles from the same search were set against experiments, mostly for small molecules on silicon and metals, r²SCAN+rVV10's energy from the gas was off by 0.38 eV on average (70% of their mean size), and too low in 16. Against seven measured activation energies of eliminations from silanes, halodisilanes and germanes in the gas, r²SCAN+rVV10 with zero-point terms was off by 0.18 eV on average (8%), and missed our mark on the changes between like reactions (0.28 eV off, or about 100% of their mean size). On those molecules ωB97M-V (7%) and CCSD(T) (5%) met our marks. The highest step of one atom's removal didn't predict the measured activation energies of eight whole etches of Si and SiO₂, and missed our mark. Three of those, all by halogens or their atoms, had a stage for which no path to a stable product was found, and the other five were off by 0.8 eV on average (about 80%). These checks, and any counts of repeated searches, are from calculations in our DFT code, another code. The quickest 26 of 28 steps that were searched afresh in both codes had the same sort of outcome, though in one a search found only a part of the path. Their r²SCAN+rVV10 barriers and other energies differed by a mean 0.018 eV (under 2%), and by at most 0.05 eV but for two reaction energies (0.13 and 0.28 eV), whose searches probably found different products. The other 2 weren't compared. RPBE has no dispersion term, so can put a state that dispersion binds, as it does a large adsorbed molecule, far too high. The methods' agreement is therefore also counted without it."}], "members": [{"member": "0, (*O)₃HfF, bond to *O (a back bond)", "note": "The bond may stay as a dative one, so this is an addition across it.", "r²SCAN+rVV10": 0.23, "HSE06-D3(BJ)": 0.27, "rev-vdW-DF2": 0.23, "RPBE": 0.27, "ωB97M-V on a cluster": 0.36}, {"member": "1, (*O)₂HfF₂, bond to *O (a back bond)", "note": "The bond may stay as a dative one, so this is an addition across it.", "r²SCAN+rVV10": 0.18, "HSE06-D3(BJ)": 0.2, "rev-vdW-DF2": 0.19, "RPBE": 0.22}, {"member": "2, (*O)HfF₃, bond to *O (a back bond)", "note": "Only a part of the step has a saddle. Its path starts after some of the surface's atoms have changed their bonds, whose barrier wasn't calculated."}], "agreement": {"margin": 0.03, "all methods but RPBE and ωB97M-V on a cluster": {"on_each_member's_sign": {"agree": 2, "disagree": 0}, "on_each_pair's_order": {"agree": 1, "disagree": 0}}, "all methods": {"on_each_member's_sign": {"agree": 2, "disagree": 0}, "on_each_pair's_order": {"agree": 1, "disagree": 0}}, "HSE06-D3(BJ) against r²SCAN+rVV10": {"on_each_member's_sign": {"agree": 2, "disagree": 0}, "on_each_pair's_order": {"agree": 1, "disagree": 0}, "mean_difference": 0.03, "mean_absolute_difference_as_percent_of_the_mean_size": 14.6, "mean_absolute_difference_in_changes_between_members_as_percent_of_their_mean_size": 40.0}, "rev-vdW-DF2 against r²SCAN+rVV10": {"on_each_member's_sign": {"agree": 2, "disagree": 0}, "on_each_pair's_order": {"agree": 1, "disagree": 0}, "mean_difference": 0.005, "mean_absolute_difference_as_percent_of_the_mean_size": 2.4, "mean_absolute_difference_in_changes_between_members_as_percent_of_their_mean_size": 20.0}, "RPBE against r²SCAN+rVV10": {"on_each_member's_sign": {"agree": 2, "disagree": 0}, "on_each_pair's_order": {"agree": 1, "disagree": 0}, "mean_difference": 0.04, "mean_absolute_difference_as_percent_of_the_mean_size": 19.5, "mean_absolute_difference_in_changes_between_members_as_percent_of_their_mean_size": 0.0}}}, {"quantity": "the largest rise on the whole way from the reactants to the products, any desorption included, in eV", "methods_and_checks": [{"for": ["0, (*O)₃HfF, bond to *O (a back bond)", "2, (*O)HfF₃, bond to *O (a back bond)"], "about": "Plane-wave PAW DFT on slabs in VASP 6.6.1, with no zero-point terms. A learned potential proposed the structures, r²SCAN+rVV10 converged them, and any other method is a single point on those. Where 17 saddles from the same search were set against experiments, mostly for small molecules on silicon and metals, r²SCAN+rVV10's energy from the gas was off by 0.38 eV on average (70% of their mean size), and too low in 16. Against seven measured activation energies of eliminations from silanes, halodisilanes and germanes in the gas, r²SCAN+rVV10 with zero-point terms was off by 0.18 eV on average (8%), and missed our mark on the changes between like reactions (0.28 eV off, or about 100% of their mean size). On those molecules ωB97M-V (7%) and CCSD(T) (5%) met our marks. The highest step of one atom's removal didn't predict the measured activation energies of eight whole etches of Si and SiO₂, and missed our mark. Three of those, all by halogens or their atoms, had a stage for which no path to a stable product was found, and the other five were off by 0.8 eV on average (about 80%). These checks, and any counts of repeated searches, are from calculations in our DFT code, another code. The quickest 26 of 28 steps that were searched afresh in both codes had the same sort of outcome, though in one a search found only a part of the path. Their r²SCAN+rVV10 barriers and other energies differed by a mean 0.018 eV (under 2%), and by at most 0.05 eV but for two reaction energies (0.13 and 0.28 eV), whose searches probably found different products. The other 2 weren't compared. RPBE has no dispersion term, so can put a state that dispersion binds, as it does a large adsorbed molecule, far too high. The methods' agreement is therefore also counted without it. A value “on a cluster” is a hybrid's on the slab, corrected to the named method on a cluster that is cut from it, and so isn't independent of that hybrid's."}, {"for": ["1, (*O)₂HfF₂, bond to *O (a back bond)"], "about": "Plane-wave PAW DFT on slabs in VASP 6.6.1, with no zero-point terms. A learned potential proposed the structures, r²SCAN+rVV10 converged them, and any other method is a single point on those. Where 17 saddles from the same search were set against experiments, mostly for small molecules on silicon and metals, r²SCAN+rVV10's energy from the gas was off by 0.38 eV on average (70% of their mean size), and too low in 16. Against seven measured activation energies of eliminations from silanes, halodisilanes and germanes in the gas, r²SCAN+rVV10 with zero-point terms was off by 0.18 eV on average (8%), and missed our mark on the changes between like reactions (0.28 eV off, or about 100% of their mean size). On those molecules ωB97M-V (7%) and CCSD(T) (5%) met our marks. The highest step of one atom's removal didn't predict the measured activation energies of eight whole etches of Si and SiO₂, and missed our mark. Three of those, all by halogens or their atoms, had a stage for which no path to a stable product was found, and the other five were off by 0.8 eV on average (about 80%). These checks, and any counts of repeated searches, are from calculations in our DFT code, another code. The quickest 26 of 28 steps that were searched afresh in both codes had the same sort of outcome, though in one a search found only a part of the path. Their r²SCAN+rVV10 barriers and other energies differed by a mean 0.018 eV (under 2%), and by at most 0.05 eV but for two reaction energies (0.13 and 0.28 eV), whose searches probably found different products. The other 2 weren't compared. RPBE has no dispersion term, so can put a state that dispersion binds, as it does a large adsorbed molecule, far too high. The methods' agreement is therefore also counted without it."}], "members": [{"member": "0, (*O)₃HfF, bond to *O (a back bond)", "note": "The bond may stay as a dative one, so this is an addition across it.", "r²SCAN+rVV10": 0.23, "HSE06-D3(BJ)": 0.27, "rev-vdW-DF2": 0.23, "RPBE": 0.27, "ωB97M-V on a cluster": 0.36}, {"member": "1, (*O)₂HfF₂, bond to *O (a back bond)", "note": "The bond may stay as a dative one, so this is an addition across it.", "r²SCAN+rVV10": 0.18, "HSE06-D3(BJ)": 0.2, "rev-vdW-DF2": 0.19, "RPBE": 0.26}, {"member": "2, (*O)HfF₃, bond to *O (a back bond)", "note": "Its own record lists a doubt. Its path starts after some of the surface's atoms have changed their bonds, whose barrier wasn't calculated.", "r²SCAN+rVV10": 1.6, "HSE06-D3(BJ)": 1.51, "rev-vdW-DF2": 1.3, "RPBE": 1.03, "ωB97M-V on a cluster": 1.72}], "agreement": {"margin": 0.03, "all methods but RPBE and ωB97M-V on a cluster": {"on_each_member's_sign": {"agree": 3, "disagree": 0}, "on_each_pair's_order": {"agree": 3, "disagree": 0}}, "all methods": {"on_each_member's_sign": {"agree": 3, "disagree": 0}, "on_each_pair's_order": {"agree": 2, "disagree": 0, "too_close_to_tell": 1}}, "HSE06-D3(BJ) against r²SCAN+rVV10": {"on_each_member's_sign": {"agree": 3, "disagree": 0}, "on_each_pair's_order": {"agree": 3, "disagree": 0}, "mean_difference": -0.01, "mean_absolute_difference_as_percent_of_the_mean_size": 7.5, "mean_absolute_difference_in_changes_between_members_as_percent_of_their_mean_size": 9.2}, "rev-vdW-DF2 against r²SCAN+rVV10": {"on_each_member's_sign": {"agree": 3, "disagree": 0}, "on_each_pair's_order": {"agree": 3, "disagree": 0}, "mean_difference": -0.0967, "mean_absolute_difference_as_percent_of_the_mean_size": 15.4, "mean_absolute_difference_in_changes_between_members_as_percent_of_their_mean_size": 21.8}, "RPBE against r²SCAN+rVV10": {"on_each_member's_sign": {"agree": 3, "disagree": 0}, "on_each_pair's_order": {"agree": 2, "disagree": 0, "too_close_to_tell": 1}, "mean_difference": -0.15, "mean_absolute_difference_as_percent_of_the_mean_size": 34.3, "mean_absolute_difference_in_changes_between_members_as_percent_of_their_mean_size": 45.8}, "ωB97M-V on a cluster against r²SCAN+rVV10": {"on_each_member's_sign": {"agree": 2, "disagree": 0}, "on_each_pair's_order": {"agree": 1, "disagree": 0}, "mean_difference": 0.125, "mean_absolute_difference_as_percent_of_the_mean_size": 13.7, "mean_absolute_difference_in_changes_between_members_as_percent_of_their_mean_size": 0.7}}}, {"quantity": "the saddle's energy from the gas, in eV", "methods_and_checks": [{"for": ["0, (*O)₃HfF, bond to *O (a back bond)", "2, (*O)HfF₃, bond to *O (a back bond)"], "about": "Plane-wave PAW DFT on slabs in VASP 6.6.1, with no zero-point terms. A learned potential proposed the structures, r²SCAN+rVV10 converged them, and any other method is a single point on those. Where 17 saddles from the same search were set against experiments, mostly for small molecules on silicon and metals, r²SCAN+rVV10's energy from the gas was off by 0.38 eV on average (70% of their mean size), and too low in 16. Against seven measured activation energies of eliminations from silanes, halodisilanes and germanes in the gas, r²SCAN+rVV10 with zero-point terms was off by 0.18 eV on average (8%), and missed our mark on the changes between like reactions (0.28 eV off, or about 100% of their mean size). On those molecules ωB97M-V (7%) and CCSD(T) (5%) met our marks. The highest step of one atom's removal didn't predict the measured activation energies of eight whole etches of Si and SiO₂, and missed our mark. Three of those, all by halogens or their atoms, had a stage for which no path to a stable product was found, and the other five were off by 0.8 eV on average (about 80%). These checks, and any counts of repeated searches, are from calculations in our DFT code, another code. The quickest 26 of 28 steps that were searched afresh in both codes had the same sort of outcome, though in one a search found only a part of the path. Their r²SCAN+rVV10 barriers and other energies differed by a mean 0.018 eV (under 2%), and by at most 0.05 eV but for two reaction energies (0.13 and 0.28 eV), whose searches probably found different products. The other 2 weren't compared. RPBE has no dispersion term, so can put a state that dispersion binds, as it does a large adsorbed molecule, far too high. The methods' agreement is therefore also counted without it. A value “on a cluster” is a hybrid's on the slab, corrected to the named method on a cluster that is cut from it, and so isn't independent of that hybrid's."}, {"for": ["1, (*O)₂HfF₂, bond to *O (a back bond)"], "about": "Plane-wave PAW DFT on slabs in VASP 6.6.1, with no zero-point terms. A learned potential proposed the structures, r²SCAN+rVV10 converged them, and any other method is a single point on those. Where 17 saddles from the same search were set against experiments, mostly for small molecules on silicon and metals, r²SCAN+rVV10's energy from the gas was off by 0.38 eV on average (70% of their mean size), and too low in 16. Against seven measured activation energies of eliminations from silanes, halodisilanes and germanes in the gas, r²SCAN+rVV10 with zero-point terms was off by 0.18 eV on average (8%), and missed our mark on the changes between like reactions (0.28 eV off, or about 100% of their mean size). On those molecules ωB97M-V (7%) and CCSD(T) (5%) met our marks. The highest step of one atom's removal didn't predict the measured activation energies of eight whole etches of Si and SiO₂, and missed our mark. Three of those, all by halogens or their atoms, had a stage for which no path to a stable product was found, and the other five were off by 0.8 eV on average (about 80%). These checks, and any counts of repeated searches, are from calculations in our DFT code, another code. The quickest 26 of 28 steps that were searched afresh in both codes had the same sort of outcome, though in one a search found only a part of the path. Their r²SCAN+rVV10 barriers and other energies differed by a mean 0.018 eV (under 2%), and by at most 0.05 eV but for two reaction energies (0.13 and 0.28 eV), whose searches probably found different products. The other 2 weren't compared. RPBE has no dispersion term, so can put a state that dispersion binds, as it does a large adsorbed molecule, far too high. The methods' agreement is therefore also counted without it."}], "members": [{"member": "0, (*O)₃HfF, bond to *O (a back bond)", "note": "The bond may stay as a dative one, so this is an addition across it.", "r²SCAN+rVV10": -0.28, "HSE06-D3(BJ)": -0.17, "rev-vdW-DF2": -0.2, "RPBE": 0.28, "ωB97M-V on a cluster": -0.13}, {"member": "1, (*O)₂HfF₂, bond to *O (a back bond)", "note": "The bond may stay as a dative one, so this is an addition across it.", "r²SCAN+rVV10": -0.27, "HSE06-D3(BJ)": -0.17, "rev-vdW-DF2": -0.19, "RPBE": 0.26}, {"member": "2, (*O)HfF₃, bond to *O (a back bond)", "note": "Only a part of the step has a saddle. Its path starts after some of the surface's atoms have changed their bonds, whose barrier wasn't calculated."}], "agreement": {"margin": 0.03, "all methods but RPBE and ωB97M-V on a cluster": {"on_each_member's_sign": {"agree": 2, "disagree": 0}, "on_each_pair's_order": {"agree": 0, "disagree": 0, "too_close_to_tell": 1}}, "all methods": {"on_each_member's_sign": {"agree": 0, "disagree": 2}, "on_each_pair's_order": {"agree": 0, "disagree": 0, "too_close_to_tell": 1}}, "HSE06-D3(BJ) against r²SCAN+rVV10": {"on_each_member's_sign": {"agree": 2, "disagree": 0}, "on_each_pair's_order": {"agree": 0, "disagree": 0, "too_close_to_tell": 1}, "mean_difference": 0.105, "mean_absolute_difference_as_percent_of_the_mean_size": 38.2, "mean_absolute_difference_in_changes_between_members_as_percent_of_their_mean_size": null}, "rev-vdW-DF2 against r²SCAN+rVV10": {"on_each_member's_sign": {"agree": 2, "disagree": 0}, "on_each_pair's_order": {"agree": 0, "disagree": 0, "too_close_to_tell": 1}, "mean_difference": 0.08, "mean_absolute_difference_as_percent_of_the_mean_size": 29.1, "mean_absolute_difference_in_changes_between_members_as_percent_of_their_mean_size": null}, "RPBE against r²SCAN+rVV10": {"on_each_member's_sign": {"agree": 0, "disagree": 2}, "on_each_pair's_order": {"agree": 0, "disagree": 0, "too_close_to_tell": 1}, "mean_difference": 0.545, "mean_absolute_difference_as_percent_of_the_mean_size": 198.2, "mean_absolute_difference_in_changes_between_members_as_percent_of_their_mean_size": null}}}, {"quantity": "the adsorption energy, in eV", "methods_and_checks": [{"for": ["0, (*O)₃HfF, bond to *O (a back bond)", "2, (*O)HfF₃, bond to *O (a back bond)"], "about": "Plane-wave PAW DFT on slabs in VASP 6.6.1, with no zero-point terms. A learned potential proposed the structures, r²SCAN+rVV10 converged them, and any other method is a single point on those. Where 17 saddles from the same search were set against experiments, mostly for small molecules on silicon and metals, r²SCAN+rVV10's energy from the gas was off by 0.38 eV on average (70% of their mean size), and too low in 16. Against seven measured activation energies of eliminations from silanes, halodisilanes and germanes in the gas, r²SCAN+rVV10 with zero-point terms was off by 0.18 eV on average (8%), and missed our mark on the changes between like reactions (0.28 eV off, or about 100% of their mean size). On those molecules ωB97M-V (7%) and CCSD(T) (5%) met our marks. The highest step of one atom's removal didn't predict the measured activation energies of eight whole etches of Si and SiO₂, and missed our mark. Three of those, all by halogens or their atoms, had a stage for which no path to a stable product was found, and the other five were off by 0.8 eV on average (about 80%). These checks, and any counts of repeated searches, are from calculations in our DFT code, another code. The quickest 26 of 28 steps that were searched afresh in both codes had the same sort of outcome, though in one a search found only a part of the path. Their r²SCAN+rVV10 barriers and other energies differed by a mean 0.018 eV (under 2%), and by at most 0.05 eV but for two reaction energies (0.13 and 0.28 eV), whose searches probably found different products. The other 2 weren't compared. RPBE has no dispersion term, so can put a state that dispersion binds, as it does a large adsorbed molecule, far too high. The methods' agreement is therefore also counted without it. A value “on a cluster” is a hybrid's on the slab, corrected to the named method on a cluster that is cut from it, and so isn't independent of that hybrid's."}, {"for": ["1, (*O)₂HfF₂, bond to *O (a back bond)"], "about": "Plane-wave PAW DFT on slabs in VASP 6.6.1, with no zero-point terms. A learned potential proposed the structures, r²SCAN+rVV10 converged them, and any other method is a single point on those. Where 17 saddles from the same search were set against experiments, mostly for small molecules on silicon and metals, r²SCAN+rVV10's energy from the gas was off by 0.38 eV on average (70% of their mean size), and too low in 16. Against seven measured activation energies of eliminations from silanes, halodisilanes and germanes in the gas, r²SCAN+rVV10 with zero-point terms was off by 0.18 eV on average (8%), and missed our mark on the changes between like reactions (0.28 eV off, or about 100% of their mean size). On those molecules ωB97M-V (7%) and CCSD(T) (5%) met our marks. The highest step of one atom's removal didn't predict the measured activation energies of eight whole etches of Si and SiO₂, and missed our mark. Three of those, all by halogens or their atoms, had a stage for which no path to a stable product was found, and the other five were off by 0.8 eV on average (about 80%). These checks, and any counts of repeated searches, are from calculations in our DFT code, another code. The quickest 26 of 28 steps that were searched afresh in both codes had the same sort of outcome, though in one a search found only a part of the path. Their r²SCAN+rVV10 barriers and other energies differed by a mean 0.018 eV (under 2%), and by at most 0.05 eV but for two reaction energies (0.13 and 0.28 eV), whose searches probably found different products. The other 2 weren't compared. RPBE has no dispersion term, so can put a state that dispersion binds, as it does a large adsorbed molecule, far too high. The methods' agreement is therefore also counted without it."}], "members": [{"member": "0, (*O)₃HfF, bond to *O (a back bond)", "note": "The bond may stay as a dative one, so this is an addition across it.", "r²SCAN+rVV10": -0.51, "HSE06-D3(BJ)": -0.44, "rev-vdW-DF2": -0.43, "RPBE": 0.01, "ωB97M-V on a cluster": -0.49}, {"member": "1, (*O)₂HfF₂, bond to *O (a back bond)", "note": "The bond may stay as a dative one, so this is an addition across it.", "r²SCAN+rVV10": -0.46, "HSE06-D3(BJ)": -0.38, "rev-vdW-DF2": -0.38, "RPBE": 0.05}, {"member": "2, (*O)HfF₃, bond to *O (a back bond)", "note": "Its own record lists a doubt. Its path starts after some of the surface's atoms have changed their bonds, whose barrier wasn't calculated.", "r²SCAN+rVV10": -0.44, "HSE06-D3(BJ)": -0.42, "rev-vdW-DF2": -0.42, "RPBE": -0.04, "ωB97M-V on a cluster": -0.4}], "agreement": {"margin": 0.03, "all methods but RPBE and ωB97M-V on a cluster": {"on_each_member's_sign": {"agree": 3, "disagree": 0}, "on_each_pair's_order": {"agree": 1, "disagree": 0, "too_close_to_tell": 2}}, "all methods": {"on_each_member's_sign": {"agree": 1, "disagree": 1, "too_close_to_tell": 1}, "on_each_pair's_order": {"agree": 1, "disagree": 1, "too_close_to_tell": 1}}, "HSE06-D3(BJ) against r²SCAN+rVV10": {"on_each_member's_sign": {"agree": 3, "disagree": 0}, "on_each_pair's_order": {"agree": 1, "disagree": 0, "too_close_to_tell": 2}, "mean_difference": 0.0567, "mean_absolute_difference_as_percent_of_the_mean_size": 12.1, "mean_absolute_difference_in_changes_between_members_as_percent_of_their_mean_size": 85.7}, "rev-vdW-DF2 against r²SCAN+rVV10": {"on_each_member's_sign": {"agree": 3, "disagree": 0}, "on_each_pair's_order": {"agree": 1, "disagree": 0, "too_close_to_tell": 2}, "mean_difference": 0.06, "mean_absolute_difference_as_percent_of_the_mean_size": 12.8, "mean_absolute_difference_in_changes_between_members_as_percent_of_their_mean_size": 85.7}, "RPBE against r²SCAN+rVV10": {"on_each_member's_sign": {"agree": 1, "disagree": 1, "too_close_to_tell": 1}, "on_each_pair's_order": {"agree": 1, "disagree": 1, "too_close_to_tell": 1}, "mean_difference": 0.477, "mean_absolute_difference_as_percent_of_the_mean_size": 101.4, "mean_absolute_difference_in_changes_between_members_as_percent_of_their_mean_size": 171.4}, "ωB97M-V on a cluster against r²SCAN+rVV10": {"on_each_member's_sign": {"agree": 2, "disagree": 0}, "on_each_pair's_order": {"agree": 1, "disagree": 0}, "mean_difference": 0.03, "mean_absolute_difference_as_percent_of_the_mean_size": 6.3, "mean_absolute_difference_in_changes_between_members_as_percent_of_their_mean_size": 28.6}}}, {"quantity": "the reaction energy, in eV", "methods_and_checks": [{"for": ["0, (*O)₃HfF, bond to *O (a back bond)", "2, (*O)HfF₃, bond to *O (a back bond)"], "about": "Plane-wave PAW DFT on slabs in VASP 6.6.1, with no zero-point terms. A learned potential proposed the structures, r²SCAN+rVV10 converged them, and any other method is a single point on those. Where 17 saddles from the same search were set against experiments, mostly for small molecules on silicon and metals, r²SCAN+rVV10's energy from the gas was off by 0.38 eV on average (70% of their mean size), and too low in 16. Against seven measured activation energies of eliminations from silanes, halodisilanes and germanes in the gas, r²SCAN+rVV10 with zero-point terms was off by 0.18 eV on average (8%), and missed our mark on the changes between like reactions (0.28 eV off, or about 100% of their mean size). On those molecules ωB97M-V (7%) and CCSD(T) (5%) met our marks. The highest step of one atom's removal didn't predict the measured activation energies of eight whole etches of Si and SiO₂, and missed our mark. Three of those, all by halogens or their atoms, had a stage for which no path to a stable product was found, and the other five were off by 0.8 eV on average (about 80%). These checks, and any counts of repeated searches, are from calculations in our DFT code, another code. The quickest 26 of 28 steps that were searched afresh in both codes had the same sort of outcome, though in one a search found only a part of the path. Their r²SCAN+rVV10 barriers and other energies differed by a mean 0.018 eV (under 2%), and by at most 0.05 eV but for two reaction energies (0.13 and 0.28 eV), whose searches probably found different products. The other 2 weren't compared. RPBE has no dispersion term, so can put a state that dispersion binds, as it does a large adsorbed molecule, far too high. The methods' agreement is therefore also counted without it. A value “on a cluster” is a hybrid's on the slab, corrected to the named method on a cluster that is cut from it, and so isn't independent of that hybrid's."}, {"for": ["1, (*O)₂HfF₂, bond to *O (a back bond)"], "about": "Plane-wave PAW DFT on slabs in VASP 6.6.1, with no zero-point terms. A learned potential proposed the structures, r²SCAN+rVV10 converged them, and any other method is a single point on those. Where 17 saddles from the same search were set against experiments, mostly for small molecules on silicon and metals, r²SCAN+rVV10's energy from the gas was off by 0.38 eV on average (70% of their mean size), and too low in 16. Against seven measured activation energies of eliminations from silanes, halodisilanes and germanes in the gas, r²SCAN+rVV10 with zero-point terms was off by 0.18 eV on average (8%), and missed our mark on the changes between like reactions (0.28 eV off, or about 100% of their mean size). On those molecules ωB97M-V (7%) and CCSD(T) (5%) met our marks. The highest step of one atom's removal didn't predict the measured activation energies of eight whole etches of Si and SiO₂, and missed our mark. Three of those, all by halogens or their atoms, had a stage for which no path to a stable product was found, and the other five were off by 0.8 eV on average (about 80%). These checks, and any counts of repeated searches, are from calculations in our DFT code, another code. The quickest 26 of 28 steps that were searched afresh in both codes had the same sort of outcome, though in one a search found only a part of the path. Their r²SCAN+rVV10 barriers and other energies differed by a mean 0.018 eV (under 2%), and by at most 0.05 eV but for two reaction energies (0.13 and 0.28 eV), whose searches probably found different products. The other 2 weren't compared. RPBE has no dispersion term, so can put a state that dispersion binds, as it does a large adsorbed molecule, far too high. The methods' agreement is therefore also counted without it."}], "members": [{"member": "0, (*O)₃HfF, bond to *O (a back bond)", "note": "The bond may stay as a dative one, so this is an addition across it. It's to the lowest product found, which is at another bond or site than the path. The path's own is -0.76 eV in r²SCAN+rVV10. ", "r²SCAN+rVV10": -1.25, "HSE06-D3(BJ)": -1.17, "rev-vdW-DF2": -1.08, "RPBE": -0.68}, {"member": "1, (*O)₂HfF₂, bond to *O (a back bond)", "note": "The bond may stay as a dative one, so this is an addition across it. It's to the lowest product found, which is at another bond or site than the path. The path's own is -0.61 eV in r²SCAN+rVV10.", "r²SCAN+rVV10": -0.74, "HSE06-D3(BJ)": -0.65, "rev-vdW-DF2": -0.59, "RPBE": -0.16}, {"member": "2, (*O)HfF₃, bond to *O (a back bond)", "note": "Its own record lists a doubt. Its path starts after some of the surface's atoms have changed their bonds, whose barrier wasn't calculated. It's to the lowest product found. The path's own is +1.14 eV in r²SCAN+rVV10.", "r²SCAN+rVV10": 1.04, "HSE06-D3(BJ)": 1.0, "rev-vdW-DF2": 0.79, "RPBE": -0.01}], "agreement": {"margin": 0.03, "all methods but RPBE": {"on_each_member's_sign": {"agree": 3, "disagree": 0}, "on_each_pair's_order": {"agree": 3, "disagree": 0}}, "all methods": {"on_each_member's_sign": {"agree": 2, "disagree": 0, "too_close_to_tell": 1}, "on_each_pair's_order": {"agree": 3, "disagree": 0}}, "HSE06-D3(BJ) against r²SCAN+rVV10": {"on_each_member's_sign": {"agree": 3, "disagree": 0}, "on_each_pair's_order": {"agree": 3, "disagree": 0}, "mean_difference": 0.0433, "mean_absolute_difference_as_percent_of_the_mean_size": 6.9, "mean_absolute_difference_in_changes_between_members_as_percent_of_their_mean_size": 5.7}, "rev-vdW-DF2 against r²SCAN+rVV10": {"on_each_member's_sign": {"agree": 3, "disagree": 0}, "on_each_pair's_order": {"agree": 3, "disagree": 0}, "mean_difference": 0.0233, "mean_absolute_difference_as_percent_of_the_mean_size": 18.8, "mean_absolute_difference_in_changes_between_members_as_percent_of_their_mean_size": 18.3}, "RPBE against r²SCAN+rVV10": {"on_each_member's_sign": {"agree": 2, "disagree": 0, "too_close_to_tell": 1}, "on_each_pair's_order": {"agree": 3, "disagree": 0}, "mean_difference": 0.0333, "mean_absolute_difference_as_percent_of_the_mean_size": 72.6, "mean_absolute_difference_in_changes_between_members_as_percent_of_their_mean_size": 71.2}}}]}